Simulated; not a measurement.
{"formula": "V3IrPt2", "space_group": "Imma", "property": "relaxed structure and formation energy", "method": {"name": "r²SCAN", "program": "dft", "known_error": "On magnetic metals in our tests, it missed measured formation enthalpies by 0.08 eV per atom and volumes by 2% on average. Its competing phases and elements may have used any of our builds. Put on one zero, their energies agreed within 0.13 meV per atom in nine of ten, but about one magnetic run in fifty ended in another state."}, "notes": ["A learned potential took the relaxation's first steps, and DFT finished it. No distortion of lower symmetry was looked for, except any that an order of spins or orbitals brings, so the crystal may be unstable against one.", "The values with spin–orbit coupling rest on a further run, with no atom moved and the spins started along c. All the others leave it out.", "The hull is built from a list of measured and predicted phases of these elements, in the same method. Most of those were relaxed by a learned potential and then loosely by DFT, which in a few left the potential's cell as it was.", "In our tests the cohesive energies of 22 transition metals missed by 0.4 eV per atom on average, and a compound carries its elements' errors in proportion.", "The states at the Fermi level are averaged over about 0.1 eV.", "A label such as V1 counts that element's sites, in the structure's order.", "The formation energy is relative to bcc V, fcc Ir and fcc Pt.", "Our list of phases has no other structure of this formula, so none was compared.", "r²SCAN can give a metal moments that are too large, or that the real one lacks, and can choose the wrong order."], "caution": "Some of these results are doubtful; see the notes after them.", "structure": {"cell": {"a": 3.843, "b": 7.59, "c": 11.521}, "sites": [["V", "4a", 0, 0, 0], ["V", "8h", 0, 0.0075, 0.3314], ["Ir", "4e", 0, 0.25, 0.1657], ["Pt", "4e", 0, 0.25, 0.5021], ["Pt", "4e", 0, 0.25, 0.8322]], "relaxed_in": "r²SCAN", "before_relaxation": {"source": "a calculated one from the Alexandria database", "space_group": "Imma", "cell": {"a": 3.85, "b": 7.651, "c": 11.548}, "sites": [["V", "4a", 0, 0, 0], ["V", "8h", 0, 0.007, 0.3318], ["Ir", "4e", 0, 0.25, 0.1653], ["Pt", "4e", 0, 0.25, 0.5021], ["Pt", "4e", 0, 0.25, 0.8324]]}}, "values": {"formation_energy_eV_per_atom": -0.622, "energy_above_hull_meV_per_atom": 32, "cohesive_energy_eV_per_atom": 6.04, "band_gap_eV": 0.0, "states_at_fermi_level_per_eV_per_atom": 0.59, "unenhanced_sommerfeld_coefficient_mJ_per_K2_per_mol_of_atoms": 1.4, "density_g_per_cm3": 14.53, "volume_Å3_per_atom": 14.0, "magnetic_order": "ferrimagnetic", "kind_of_order_is_decided_in_this_method": false, "net_moment_μB_per_formula_unit": 0.12, "formation_energy_with_spin_orbit_eV_per_atom": -0.62, "band_gap_with_spin_orbit_eV": 0.0, "states_at_fermi_level_with_spin_orbit_per_eV_per_atom": 0.61, "dimensions_of_bonding": 3, "is_polar": false, "nearest_neighbours_Å": {"V–Ir": 2.65, "V–Pt": 2.69, "Pt–Pt": 2.7}, "neighbours": {"V1": "2 Ir at 2.69 Å, 6 Pt (4 at 2.70 and 2 at 2.71 Å) and 4 V at 2.73 Å [cuboctahedron]", "V2": "3 Ir (1 at 2.65 and 2 at 2.66 Å), 4 V (2 at 2.69 and 2 at 2.73 Å) and 5 Pt (1 at 2.69, 1 at 2.72 and 3 at 2.74 Å) [cuboctahedron]", "Ir": "8 V (2 at 2.65, 4 at 2.66 and 2 at 2.69 Å), 2 Pt at 2.73 Å and 2 Ir at 2.73 Å [cuboctahedron]", "Pt1": "8 V (2 at 2.69, 4 at 2.70 and 2 at 2.74 Å), 2 Pt at 2.71 Å and 2 Ir at 2.73 Å [cuboctahedron]", "Pt2": "4 Pt (2 at 2.70 and 2 at 2.71 Å) and 8 V (2 at 2.71, 2 at 2.72 and 4 at 2.74 Å) [cuboctahedron]"}, "lowest_mixture_of_other_formulas": [{"formula": "VPt", "space_group": "Pmma", "share_of_atoms": 0.667, "formation_energy_eV_per_atom": -0.678, "structure_is_from": "the Materials Project"}, {"formula": "VIr", "space_group": "Cmmm", "share_of_atoms": 0.333, "formation_energy_eV_per_atom": -0.605, "structure_is_from": "the Materials Project"}], "energy_above_that_mixture_meV_per_atom": 32}, "notes_on_the_results": {"notes": ["Another order lies about as low in the rougher runs, and the net moment is small, so the kind of order isn't decided.", "The relaxed crystal is itself among the listed phases, one from Alexandria."]}, "run_times": {"relaxation_and_ground_state": ["The learned potential PET-OMat, first guess at the structure, which DFT may not use (12 atoms): 11 s on 4 vCPUs (AMD EPYC).", "r²SCAN single point (12 atoms, 48 k-points, spin-polarised): 3.3 min on 4 vCPUs (AMD EPYC).", "r²SCAN relaxation, 3 runs (spin-polarised): from 27 s (12 atoms, 288 k-points, 5 steps) to 52 s (24 atoms, 120 k-points, 4 steps) on 16 vCPUs (AMD EPYC), summing to 2.1 min.", "r²SCAN single point (12 atoms, 288 k-points, light settings): 18 s on 4 vCPUs (AMD EPYC).", "r²SCAN single point, 25 runs (spin-polarised): from 11 s (12 atoms, 288 k-points, light settings) to 85 s (24 atoms, 144 k-points, light settings) on 16 vCPUs (AMD EPYC), summing to 14 min.", "r²SCAN single point with band energies (12 atoms, 540 k-points, bands at 192 k-points, spin-polarised): 36 s on 16 vCPUs (AMD EPYC).", "r²SCAN single point with density of states (12 atoms, 135 k-points, 1,080-point k-mesh for the density of states, spin-polarised): 20 s on 16 vCPUs (AMD EPYC).", "r²SCAN+SOC single point with density of states (12 atoms, 135 k-points, 1,080-point k-mesh for the density of states): 65 s on 16 vCPUs (AMD EPYC).", "Together these used 5.2 vCPU-hours."]}}